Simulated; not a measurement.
{"subject": "anatase TiO₂ with Cl on 3.12% of the O sites (1.8×10²¹ cm⁻³)", "series": ["Dopants on 3.12% of the O sites of anatase TiO₂ (1.8×10²¹ cm⁻³)", "Cl on O in anatase TiO₂"], "host": {"name": "anatase TiO₂", "space_group": "I4_1/amd", "conventional_vectors_ang": {"a": [3.778, 0.0, 0.0], "b": [0.0, 3.778, 0.0], "c": [0.0, 0.0, 9.58]}, "about": "Its lattice was relaxed beforehand in our DFT code, with r²SCAN.", "conduction_edge_at": "Γ", "valence_edge_at": "0.86 of the way from Γ to X"}, "cell": {"about": "One neutral dopant in a periodic cell with the undoped lattice, so the dopants form an ordered array, all of them substitutional, with no pairs, clusters or compensating defects. It doesn't show whether so much can be dissolved, or how much of it would be active in a real sample. In particular, one neutral dopant can't form a negative DX centre by taking another's electron.", "formula": "Ti16O31Cl", "nearest_dopants_apart_ang": 7.6, "vectors_ang": [[-7.555, 0.0, 0.0], [0.0, -7.555, 0.0], [-3.778, -3.778, 9.58]]}, "structure": {"method": "r²SCAN in VASP 6.6.1 (our patched build), on a k-mesh of 4×4×4, shifted off Γ, with our own optimiser. PBEsol first relaxed 6 starts with no symmetry in a cell of 96 atoms: the dopant on its site, with its neighbours moved out or in, with a bond broken in either of two ways, and shaken. r²SCAN then relaxed the lowest few there, each with the symmetry that it nearly had, and the best once more with no symmetry and a bond stretched. The lowest, and up to three others that might be lower at this concentration, were then relaxed in this cell. A form with less symmetry is taken only if it's lower by about 0.03 eV. In r²SCAN, a dopant whose valence differs from the replaced atom's began with a moment, and unless one is given lost it, or was lower without it. A hybrid's own relaxation, which wasn't run, might trap a carrier that this leaves free.", "site": "O site, beside 3 Ti", "point_group": "m", "keeps_the_site's_symmetry": false, "dopant's_move_ang": 0.86, "bonds_ang": ["Ti 2.274", "Ti 2.274", "Ti 2.520"], "the_replaced_atom's_bonds_ang": ["Ti 1.932", "Ti 1.932", "Ti 1.988"], "atoms_near_the_dopant_ang": ["Cl 0.000 0.000 0.000", "Ti -0.890 2.079 0.242", "Ti -0.890 -2.079 0.242", "Ti -0.838 0.000 -2.377", "O 1.113 2.260 0.601", "O 1.113 -2.261 0.601", "O -0.855 1.859 -1.790", "O -0.855 -1.859 -1.790", "O 2.836 0.000 -0.239", "O 1.074 0.000 -2.708", "O -0.817 -2.007 2.166", "O -0.817 2.007 2.166", "O 1.012 0.000 2.915", "O -2.686 1.724 0.565", "O -2.686 -1.724 0.565", "Ti 1.112 -1.915 2.561", "Ti 1.112 1.915 2.561", "Ti 2.932 1.918 0.158", "Ti 2.932 -1.918 0.158", "Ti 2.929 0.000 -2.218"], "other_forms": [{"energy_over_it_eV": 0.48, "site": "O site, beside 3 Ti", "point_group": "mm2", "keeps_the_site's_symmetry": true, "dopant's_move_ang": 0.38, "bonds_ang": ["Ti 2.171", "Ti 2.171", "Ti 2.496"]}]}, "lattice_strain": {"method": "r²SCAN in VASP 6.6.1 (our patched build): the doped cell's stress, less the undoped cell's and corrected for the plane waves' cutoff and the forces left on its atoms, over the host's stiffness. This is the strain that would free the cell, to first order, averaged over the dopant's orientations. It includes the free carriers' own effect. The bands below are at the undoped lattice, and the gap's further change is the undoped host's under this strain, in r²SCAN.", "known_error": "Against measured lattices, for 17 dopants in Si, Ge, diamond, GaAs, GaSb and two oxides, the median error in the strain over the dopants' density was 0.25 Å³, or 9%, with every sign right, which passed our check. In those oxides, Nb's in SrTiO₃ was 1% too large, and Sn's in In₂O₃ 37% too small. It has no layered host.", "mean_linear_strain_percent": 0.47, "by_axis_percent": {"across c": 0.757, "along c": -0.104}, "linear_strain_over_the_dopants'_density_ang3": 2.57, "gap's_further_change_eV": -0.052}, "bands": {"method": "Each method is a self-consistent run in VASP 6.6.1 (our patched build) on the structure above, with a Gaussian smearing of 0.08 eV and no spin–orbit coupling. Our own script unfolds its orbitals by projecting them on the host's Bloch states. A doped cell's band edge is where most of the weight of the host's edge state has gone, so the dopant's own states may lie in the gap beyond it. Where the dopant splits degenerate states, an edge or valley is the mean of those that fold onto one k-point of the cell. Changes are from the same cell with no dopant, and an edge's own shift is against the mean potential at the cores of the host's atoms beyond the dopant's neighbours. A share on an atom is that of the weight within all the atoms' spheres. Carriers count as free where over half of their orbital (or 35%, if that gives a whole number of them) lies on the host's few states nearest the edge, or nearly all on its nearest dozen, and the edge itself holds some. Two filled orbitals that share one such state evenly count as one. The plane waves reach 430 eV, with the PAW files Cl_GW, O_GW and Ti_sv. The undoped host's Fermi surface for that many carriers comes from fine k-meshes of its primitive cell, in the same method, at 0 K, and gives the rigid bands' values. The unfolded band's shift and slope at 4 pairs of k-points then give the values with the dopant, and those with the same carriers in a uniform background in its place. Those points lie away from the array's Bragg planes, on HSE06's surface for the nearest of 0.5, 1, 2 or 3 carriers in the cell. An ordered array also slows an orbital just by mixing in the host's states that it folds nearby, as a random alloy wouldn't. So the slope is divided by that which the same mixture of up to 14 of the nearest would have in the rigid bands. The Fermi level and the edges keep the array's repulsion between those states, except among nearly level ones, whose mean is taken. The optical mass is ne²/ε₀ωp², with ωp unscreened, so a measured plasma edge lies lower by about √ε∞. It has no enhancement by phonons. None of these functionals has the carriers' dynamical screening, which narrows a real doped crystal's gap, and only the hybrid has part of their exchange. The array folds host states near the conduction edge onto each other, and the dopant's self-consistent potential mixes them. The scattering potential is the root-mean-square matrix element between those that first become nearly level, about 0.12 eV from the edge and 0.66 Å⁻¹ apart, times the cell's volume. Where a second band is nearly level at the same wavevector, the mean includes the element with it too, which may be zero by symmetry. In the Born approximation the rate of scattering between them goes as its square. It isn't a mobility, and says nothing of scattering between other states. It's left out where the dopant mixes them strongly with further levels.", "known_error": "The masses missed our check against measured plasma energies: for 10 pairs of host and dopant, HSE06's median error was 32%, and the meta-GGAs' 19 to 34%. In HSE06, Mo in In₂O₃ got no mass, and counts as a miss. P in Ge was within 1%, Sn in In₂O₃ about 10% too light, C in GaAs 45% too heavy, and Nb in SrTiO₃ 65% too light. Two labs' masses for Al in ZnO themselves differ by a factor of 1.8. The rise of the absorption edge, or of the Fermi level over the valence edge, missed our check: for 10 donors in oxides and GaN, HSE06's was always above the measured one, by a median of 0.24 eV, or 82%, and the meta-GGAs' by 0.23 to 0.29 eV. It had the right order in 39 of the 41 pairs of one lab's samples that differ by over 0.05 eV. The gap's narrowing by carriers missed our check: for Si in β-Ga₂O₃ and Zn in GaAs, HSE06 gave only about 12% of that inferred from measurements, and the meta-GGAs about 5%. In our tests on F in ZnO and Al in Si, a cutoff of 620 eV with finer grids moved the meta-GGAs' change of gap, Fermi level and mass by at most 1%. For Al in 54 atoms of Si, a finer k-mesh moved HSE06's by 3%, 1% and under 1%. The array's shape matters. For 147 dopants in two shapes of cell, scaled to one concentration, r²SCAN's change of gap differed by a median of 0.012 eV (28% of it), and for one in ten by over 0.04 eV, or more than its own size. Between two shapes of cell, for 120 donors and acceptors in r²SCAN, the dopant's effect on the Fermi level differed by a median of 0.006 eV (2% of its depth), and for one in ten by over 0.04 eV (9%). Its effect on the mass differed by under 4% of the mass for nine in ten.", "HSE06, a screened hybrid": {"k_mesh": "3×3×3, through Γ", "spin": "It was run without spin.", "outcome": "Each dopant gives 1 free electron to the host's conduction band, or 1.8×10²¹ cm⁻³.", "undoped_gap_eV": 3.605, "gap_change_eV": 0.062, "conduction_edge": {"shift_eV": -0.044, "weight_kept_percent": 89, "on_the_dopant_percent": 0.1}, "valence_edge": {"shift_eV": -0.107, "weight_kept_percent": 79, "on_the_dopant_percent": 2.6, "split_between": [{"shift_eV": -0.139, "weight_percent": 32}, {"shift_eV": -0.041, "weight_percent": 40}]}, "free_electrons": {"with_the_dopant": {"fermi_level_above_the_conduction_edge_eV": 0.516, "fermi_level_above_the_valence_edge_eV": 4.183, "optical_mass_in_electron_masses": 1.09, "unscreened_plasma_energy_eV": 1.52}, "undoped_in_a_uniform_background": {"gap_change_eV": -0.06, "fermi_level_above_the_conduction_edge_eV": 0.54, "optical_mass_in_electron_masses": 0.95, "unscreened_plasma_energy_eV": 1.63}, "undoped_with_rigid_bands": {"fermi_level_above_the_conduction_edge_eV": 0.495, "optical_mass_in_electron_masses": 1.01, "optical_mass_by_axis": {"across c": 0.697, "along c": 10.6}, "unscreened_plasma_energy_eV": 1.58, "states_at_the_fermi_level_per_eV_cm3": 7.6e+21}}, "band_at_the_fermi_surface": {"slope_over_the_undoped_band's": 0.93, "at_each_pair_of_k_points": [1.04, 0.93, 0.93, 0.89], "with_only_the_seven_nearest_put_down_to_the_array": 0.92, "with_the_array's_own_slowing": 0.91, "weight_kept_percent": 87, "on_the_dopant_percent": 0.2, "on_the_replaced_atom_when_undoped_percent": 0.1}, "scattering_potential_for_electrons_eV_ang3": 35.0, "notes": ["The dopant's effect on the Fermi level's depth is uncertain. Against the uniform background it's -0.02 eV by the sampled k-points, but -0.09 eV by the two cells' own k-meshes, of a depth of 0.52 eV."]}, "r²SCAN, a meta-GGA": {"k_mesh": "6×6×6, shifted off Γ", "spin": "It was run without spin.", "outcome": "Each dopant gives 1 free electron to the host's conduction band, or 1.8×10²¹ cm⁻³.", "undoped_gap_eV": 2.548, "gap_change_eV": 0.199, "conduction_edge": {"shift_eV": 0.099, "weight_kept_percent": 88, "on_the_dopant_percent": 0.1}, "valence_edge": {"shift_eV": -0.1, "weight_kept_percent": 79, "on_the_dopant_percent": 1.8, "split_between": [{"shift_eV": -0.138, "weight_percent": 33}, {"shift_eV": -0.033, "weight_percent": 41}]}, "free_electrons": {"with_the_dopant": {"fermi_level_above_the_conduction_edge_eV": 0.423, "fermi_level_above_the_valence_edge_eV": 3.171, "optical_mass_in_electron_masses": 1.34, "unscreened_plasma_energy_eV": 1.37}, "undoped_in_a_uniform_background": {"gap_change_eV": 0.085, "fermi_level_above_the_conduction_edge_eV": 0.45, "optical_mass_in_electron_masses": 1.11, "unscreened_plasma_energy_eV": 1.51}, "undoped_with_rigid_bands": {"fermi_level_above_the_conduction_edge_eV": 0.449, "optical_mass_in_electron_masses": 1.11, "optical_mass_by_axis": {"across c": 0.758, "along c": 13.5}, "unscreened_plasma_energy_eV": 1.51, "states_at_the_fermi_level_per_eV_cm3": 8.6e+21}, "rigid_bands'_change_with_spin_orbit_coupling": {"fermi_level's_depth_eV": 0.0, "optical_mass_percent": 0}}, "band_at_the_fermi_surface": {"slope_over_the_undoped_band's": 0.82, "at_each_pair_of_k_points": [0.78, 0.84, 0.84, 0.81], "with_only_the_seven_nearest_put_down_to_the_array": 0.82, "with_the_array's_own_slowing": 0.79, "weight_kept_percent": 86, "on_the_dopant_percent": 0.3, "on_the_replaced_atom_when_undoped_percent": 0.1}, "scattering_potential_for_electrons_eV_ang3": 29.0, "notes": ["The dopant's effect on the Fermi level's depth is uncertain. Against the uniform background it's -0.03 eV by the sampled k-points, but -0.07 eV by the two cells' own k-meshes, of a depth of 0.42 eV."]}, "TASK, a meta-GGA made for band gaps": {"k_mesh": "6×6×6, shifted off Γ", "spin": "It was run without spin.", "outcome": "Each dopant gives 1 free electron to the host's conduction band, or 1.8×10²¹ cm⁻³.", "undoped_gap_eV": 2.994, "gap_change_eV": 0.217, "conduction_edge": {"shift_eV": 0.117, "weight_kept_percent": 88, "on_the_dopant_percent": 0.1}, "valence_edge": {"shift_eV": -0.1, "weight_kept_percent": 79, "on_the_dopant_percent": 2.4, "split_between": [{"shift_eV": -0.133, "weight_percent": 33}, {"shift_eV": -0.026, "weight_percent": 38}]}, "free_electrons": {"with_the_dopant": {"fermi_level_above_the_conduction_edge_eV": 0.41, "fermi_level_above_the_valence_edge_eV": 3.621, "optical_mass_in_electron_masses": 1.34, "unscreened_plasma_energy_eV": 1.37}, "undoped_in_a_uniform_background": {"gap_change_eV": 0.104, "fermi_level_above_the_conduction_edge_eV": 0.435, "optical_mass_in_electron_masses": 1.12, "unscreened_plasma_energy_eV": 1.5}, "undoped_with_rigid_bands": {"fermi_level_above_the_conduction_edge_eV": 0.431, "optical_mass_in_electron_masses": 1.13, "optical_mass_by_axis": {"across c": 0.773, "along c": 13.2}, "unscreened_plasma_energy_eV": 1.5, "states_at_the_fermi_level_per_eV_cm3": 8.7e+21}}, "band_at_the_fermi_surface": {"slope_over_the_undoped_band's": 0.84, "at_each_pair_of_k_points": [0.83, 0.85, 0.85, 0.82], "with_only_the_seven_nearest_put_down_to_the_array": 0.83, "with_the_array's_own_slowing": 0.81, "weight_kept_percent": 86, "on_the_dopant_percent": 0.2, "on_the_replaced_atom_when_undoped_percent": 0.1}, "scattering_potential_for_electrons_eV_ang3": 28.0, "notes": ["The dopant's effect on the Fermi level's depth is uncertain. Against the uniform background it's -0.02 eV by the sampled k-points, but -0.06 eV by the two cells' own k-meshes, of a depth of 0.41 eV."]}, "LAK, a meta-GGA made for gaps and bonding": {"k_mesh": "6×6×6, shifted off Γ", "spin": "It was run without spin.", "outcome": "Each dopant gives 1 free electron to the host's conduction band, or 1.8×10²¹ cm⁻³.", "undoped_gap_eV": 2.74, "gap_change_eV": 0.197, "conduction_edge": {"shift_eV": 0.093, "weight_kept_percent": 88, "on_the_dopant_percent": 0.1}, "valence_edge": {"shift_eV": -0.104, "weight_kept_percent": 80, "on_the_dopant_percent": 1.5, "split_between": [{"shift_eV": -0.143, "weight_percent": 33}, {"shift_eV": -0.034, "weight_percent": 41}]}, "free_electrons": {"with_the_dopant": {"fermi_level_above_the_conduction_edge_eV": 0.412, "fermi_level_above_the_valence_edge_eV": 3.349, "optical_mass_in_electron_masses": 1.39, "unscreened_plasma_energy_eV": 1.35}, "undoped_in_a_uniform_background": {"gap_change_eV": 0.086, "fermi_level_above_the_conduction_edge_eV": 0.438, "optical_mass_in_electron_masses": 1.14, "unscreened_plasma_energy_eV": 1.49}, "undoped_with_rigid_bands": {"fermi_level_above_the_conduction_edge_eV": 0.437, "optical_mass_in_electron_masses": 1.14, "optical_mass_by_axis": {"across c": 0.781, "along c": 13.4}, "unscreened_plasma_energy_eV": 1.49, "states_at_the_fermi_level_per_eV_cm3": 8.8e+21}}, "band_at_the_fermi_surface": {"slope_over_the_undoped_band's": 0.82, "at_each_pair_of_k_points": [0.79, 0.84, 0.84, 0.8], "with_only_the_seven_nearest_put_down_to_the_array": 0.81, "with_the_array's_own_slowing": 0.79, "weight_kept_percent": 86, "on_the_dopant_percent": 0.3, "on_the_replaced_atom_when_undoped_percent": 0.1}, "scattering_potential_for_electrons_eV_ang3": 28.0, "notes": ["The dopant's effect on the Fermi level's depth is uncertain. Against the uniform background it's -0.03 eV by the sampled k-points, but -0.07 eV by the two cells' own k-meshes, of a depth of 0.41 eV."]}, "agreement": "The methods agree on the number of free carriers. At the undoped lattice the gap widens in HSE06, r²SCAN, TASK and LAK. Against the rigid bands', the optical mass changes by no more than 8% in HSE06, and rises in r²SCAN, TASK and LAK. That difference may be due to the correction for the array, rather than to the functionals."}, "run_times": ["PBEsol relaxation of a doped cell in VASP, 6 runs (96 atoms): 1,103 to 2,282 s each on 8 vCPUs (AMD EPYC, Intel Xeon).", "r²SCAN relaxation of a doped cell in VASP, 5 runs (48 to 96 atoms): 1,591 to 6,527 s each on 32 vCPUs (AMD EPYC, Intel Xeon).", "r²SCAN bands of the doped cell in VASP (48 atoms): 1,407 s on 32 vCPUs (AMD EPYC).", "r²SCAN stress of the doped cell in VASP (48 atoms): 2,100 s on 32 vCPUs (AMD EPYC).", "r²SCAN stress of the undoped cell in VASP (48 atoms): 1,347 s on 16 vCPUs (AMD EPYC).", "r²SCAN bands of the undoped cell in VASP (48 atoms): 564 s on 32 vCPUs (AMD EPYC).", "r²SCAN bands of the undoped cell with carriers in a uniform background in VASP (48 atoms): 465 s on 32 vCPUs (AMD EPYC).", "TASK bands of the doped cell in VASP (48 atoms): 2,044 s on 32 vCPUs (AMD EPYC).", "TASK bands of the undoped cell in VASP (48 atoms): 972 s on 32 vCPUs (AMD EPYC).", "TASK bands of the undoped cell with carriers in a uniform background in VASP (48 atoms): 4,477 s on 32 vCPUs (AMD EPYC).", "LAK bands of the doped cell in VASP (48 atoms): 1,716 s on 32 vCPUs (AMD EPYC).", "LAK bands of the undoped cell in VASP (48 atoms): 686 s on 32 vCPUs (AMD EPYC).", "LAK bands of the undoped cell with carriers in a uniform background in VASP (48 atoms): 385 s on 32 vCPUs (Intel Xeon).", "HSE06 bands of the doped cell in VASP (48 atoms): 8,552 s on 32 vCPUs (Intel Xeon).", "HSE06 bands of the undoped cell in VASP (48 atoms): 7,617 s on 32 vCPUs (AMD EPYC).", "HSE06 bands of the undoped cell with carriers in a uniform background in VASP (48 atoms): 8,628 s on 32 vCPUs (AMD EPYC)."]}